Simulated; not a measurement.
{"formula": "AgTcO4", "space_group": "I4_1/a", "property": "lattice thermal conductivity", "of": {"temperature_K": 600}, "method": {"name": "the phonons' Boltzmann equation with three-phonon, four-phonon and isotope scattering, and wave-like tunnelling between branches, on forces from r²SCAN", "program": "The DFT code, phono3py 4.13 and FourPhonon 1.3, with our own scripts for the force constants", "known_error": "In our tests near 300 K, some in PBEsol, crystals that were too anharmonic for this method or had imaginary modes came out at 0.3 to 4 times the measured value."}, "notes": ["Tc is taken as one isotope, and the defects that radioactive decay leaves in a real crystal, which lower its conductivity, are left out.", "Wavevectors q are in the reciprocal axes of the conventional cell.", "The remaining notes are on the crystal's structure and ground state.", "r²SCAN puts Cu's and Ag's filled d levels too high, so such a compound's gap is typically 0.8 to 1.5 eV too narrow, and can close."], "caution": "Some of these results are doubtful; see the notes after them.", "structure": {"origin_choice": 2, "cell": {"a": 5.292, "c": 11.596}, "sites": [["Ag", "4a", 0, 0.25, 0.125], ["Tc", "4b", 0, 0.25, 0.625], ["O", "16f", 0.1358, 0.0168, 0.7085]], "relaxed_in": "r²SCAN", "starting_structure": "a measured one from the Crystallography Open Database"}, "values": {"conductivity_W_per_m_K": null}, "ground_state": {"method": "r²SCAN", "program": "dft", "energy_above_hull_meV_per_atom": 0, "magnetic_order": "none"}, "notes_on_the_results": {"notes": ["The conductivity isn't settled, since at 600 K the calculated widths of its phonons are on average 15.4% of their frequencies, counting none as over 100%, and we trust this perturbation theory only up to 8%. Without four-phonon scattering, whose calculated rates are unsure once they are so high, the mean width would be 9.1%. The fitted force constants give no imaginary phonon.", "The solution itself came to 0.71 W/(m K), as a mean over directions. That and the figures below may be far off, and count as no values. In our tests, crystals that were too anharmonic mostly came out at 0.4 to 0.9 times their measured conductivities, but CuI at 4 times. The force constants were fitted to the forces in 118 randomly displaced supercells, with Born charges found by perturbation theory with r²SCAN.", "By direction, the solution came to 0.71 W/(m K) in the plane of a and b, and 0.70 along c.", "The heat capacity is 2.80 MJ/(m³ K). In displacements as large as classical thermal motion's, the cubic forces are 21% of the harmonic ones. The strongest bonds set that figure, which says little of a loosely held atom. Over all the modes, most of which carry little heat, the phonons' widths are on average 15.4% of their frequencies, and would be 9.1% without four-phonon scattering. Four-phonon collisions make 38% of the scattering of those that carry the heat.", "Half of the heat is carried by phonons below 60 cm⁻¹, and nine tenths below 382, in a spectrum that reaches 918 and whose widest gap runs from 389 to 832. Half is carried by free paths of over 0.55 nm, in modes that hold 4.6% of the heat capacity. Half is carried by phonons that are faster than 1.5 km/s, and half by those that live longer than 0.45 ps. These medians follow whichever modes still carry the heat, so more scattering can raise them.", "By frequency, in steps of 100 cm⁻¹ from zero, the shares of the heat are 62, 12, 3, 13, 0, 0, 0, 0 and 8%, with 1% above 900. By branch, counted from the lowest at each wavevector, the first 6 carry 12, 18, 22, 1, 2 and 2%, and the other 30 together 43%.", "These are the 8 modes with the largest shares of the heat on this mesh of 810 wavevectors, each with its number of equivalent wavevectors, its frequency, speed and lifetime, and their joint share: branch 3 at q = (1/9, 0, 0), ×4, 25 cm⁻¹, 3.4 km/s, 4.3 ps, 4.6%; branch 3 at q = (1/9, 0, 1/5), ×8, 31 cm⁻¹, 3.4 km/s, 2.3 ps, 3.7%; branch 3 at q = (0, 0, 1/5), ×2, 19 cm⁻¹, 3.4 km/s, 6.7 ps, 2.5%; branch 3 at q = (1/9, 1/9, 1/5), ×8, 39 cm⁻¹, 3.3 km/s, 1.1 ps, 1.5%; branch 2 at q = (1/9, 1/9, 1/5), ×8, 20 cm⁻¹, 1.8 km/s, 3.3 ps, 1.3%; branch 1 at q = (1/9, 0, 1/5), ×8, 14 cm⁻¹, 1.5 km/s, 3.9 ps, 1.3%; branch 2 at q = (1/9, 1/9, 0), ×4, 18 cm⁻¹, 1.8 km/s, 4.7 ps, 1.1%; branch 3 at q = (1/9, 1/9, 0), ×4, 33 cm⁻¹, 3.2 km/s, 1.4 ps, 1.1%. The modes nearest Γ also stand for the longer waves that the mesh misses, so their shares, and those of the lowest frequencies, depend on the mesh. The four-phonon rates are sampled at random, so the lifetime and share of a mode that is scattered mostly that way can be far off.", "It would be 49% higher without four-phonon scattering, the same with one isotope of each element, and the same by relaxation times, which treat every collision as resisting the flow. Tunnelling between modes gives 60% of it, or 0.43 W/(m K), which is left out of the shares of the heat above. Our own correction for the longest sound waves, which phono3py's mesh samples poorly, gives 3% of the conductivity. In grains of 100 nm, whose walls scatter every phonon, it is 0.70 W/(m K), or 99% as much. That includes 0.43 W/(m K) of tunnelling, which was calculated again with the walls' scattering added to the modes' widths. Of the heat in those grains, tunnelling aside, half is carried below 63 cm⁻¹ and nine tenths below 385, and the lowest three branches carry 50%. With tunnelling, the conductivity within such a grain is 0.70 W/(m K) along a, 0.70 along b and 0.69 along c. Tunnelling isn't calculated again for the mean values without four-phonon scattering and with one isotope of each element, but is held at 0.43 W/(m K).", "By the fitted force constants, the lowest optical mode at Γ is 70 cm⁻¹, moving the atoms mostly perpendicular to c, with 96% of its kinetic energy on Ag; and the lowest mode of the waves that double the cell, at the zone-boundary point q = (0, 0, 1), is 28 cm⁻¹, moving the atoms mostly perpendicular to c, with 41% of its kinetic energy on O, 36% on Tc and 23% on Ag. Under 40 cm⁻¹ the fit can be off by tens of cm⁻¹, and can hide a weak instability. A mode can be low because its atoms are heavy, so these shares needn't show which atom is held most loosely.", "At 600 K its phonons are strongly damped. Heat then also shifts their frequencies, which is left out, and can change the value by a third or more.", "A separate calculation of its harmonic spectrum, by frozen waves, found no imaginary mode at its own wavevectors."]}, "run_times": {"this_property": ["Drawing of randomly displaced supercells: 3 s on 4 vCPUs (AMD EPYC).", "r²SCAN single point, 112 runs: from 7 s (60 atoms, 6 k-points) to 29 s (60 atoms, 24 k-points) on 16 vCPUs (AMD EPYC), summing to 23 min.", "r²SCAN single point, 10 runs (36 atoms): from 14 s (9 k-points) to 23 s (12 k-points) on 4 vCPUs (AMD EPYC), summing to 3.1 min.", "r²SCAN DFPT permittivity and Born charges with their ground state (12 atoms, 5×5×5 k-mesh, further k-points of its own for the field's response): 14 s on 16 vCPUs (AMD EPYC).", "phono3py and FourPhonon, phonon Boltzmann transport with three-phonon scattering and randomly sampled four-phonon processes, after a fit of force constants to given forces (12 atoms, 810 three-phonon q-points): 5.6 min on 16 vCPUs (AMD EPYC).", "Together these used 7.9 vCPU-hours."]}}